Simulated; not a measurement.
{"formula": "AgAsF6", "space_group": "R-3", "property": "dielectric response", "method": {"name": "r²SCAN perturbation theory, at 0 K", "program": "dft", "known_error": "In our tests against measurements, in r²SCAN, electronic permittivities under 5, in transition metals' compounds, were typically 10% off (4 crystals), and static ones under 20 were 4% off (85, mostly measured at room temperature)."}, "notes": ["The indices and the reflectance, at normal incidence, hold well below the gap and above the vibrations, and the polarisability is by Clausius and Mossotti's relation. A single permittivity is a mean over directions, and the single index and the reflectance follow from the mean electronic permittivity. The principal indices are listed lowest first, and the birefringence is their spread.", "Tensors have x along a and y in the plane of a and b, and a Born tensor is that of the atom at its site's listed position, with a row for each direction of the field.", "The listed frequencies are harmonic, at Γ and transverse, with each degenerate set given once. Stability away from Γ wasn't calculated.", "The remaining notes are on the crystal's structure and ground state.", "r²SCAN puts Cu's and Ag's filled d levels too high, so such a compound's gap is typically 1 to 2 eV too narrow, and can close."], "values": {"static_permittivity": 4.85, "electronic_permittivity": 2.23, "ionic_permittivity": 2.62, "refractive_index": 1.49, "principal_refractive_indices": [1.487, 1.487, 1.503], "birefringence": 0.016, "reflectance_below_the_gap": 0.039, "electronic_polarisability_Å3_per_formula_unit": 7.77, "static_permittivity_tensor": [[4.62, 0, 0], [0, 4.62, 0], [0, 0, 5.32]], "electronic_permittivity_tensor": [[2.21, 0, 0], [0, 2.21, 0], [0, 0, 2.26]], "born_charges_e": [{"site": "Ag", "mean": 1.39, "tensor": [[1.37, 0.07, 0], [-0.07, 1.37, 0], [0, 0, 1.42]]}, {"site": "As", "mean": 4.05, "tensor": [[4.0, -0.32, 0], [0.32, 4.0, 0], [0, 0, 4.16]]}, {"site": "F", "mean": -0.91, "tensor": [[-0.84, 0.24, -0.24], [0.16, -0.95, 0.32], [-0.24, 0.32, -0.93]]}], "infrared_active_frequencies_cm-1": [88, 91, 233, 256, 368, 376, 658, 667], "permittivity_that_each_adds": [0.73, 1.05, 0.02, 0.03, 0.13, 0.29, 0.24, 0.13], "other_optical_frequencies_cm-1": [77, 127, 356, 359, 549, 657], "highest_polar_longitudinal_frequency_cm-1": 728}, "structure": {"cell": {"a": 5.17, "c": 14.512}, "sites": [["Ag", "3a", 0, 0, 0], ["As", "3b", 0, 0, 0.5], ["F", "18f", 0.0377, 0.292, 0.4306]], "relaxed_in": "r²SCAN", "starting_structure": "a calculated one from the Alexandria database"}, "ground_state": {"method": "r²SCAN", "program": "dft", "energy_above_hull_meV_per_atom": 0, "magnetic_order": "none"}, "notes_on_the_results": {"notes": ["Of the 2.62 that the ions add to the mean permittivity, 1.05 comes from the vibration at 91 cm⁻¹ (kinetic energy 62% Ag, 24% F and 14% As), 0.73 from that at 88 cm⁻¹ (61% Ag, 28% F and 10% As) and 0.29 from that at 376 cm⁻¹ (67% F and 33% As). The polar vibrations' mean frequency, weighted by what each adds and taken over inverse squares, is 108 cm⁻¹.", "The lowest optical vibration's kinetic energy is 100% F, and the highest one's 71% F and 29% As.", "The structure's symmetry forbids piezoelectricity."]}, "run_times": {"this_property": ["r²SCAN DFPT Γ-point phonons, permittivity and Born charges with their ground state (8 atoms, 162 k-points, further k-points of its own for the field's response): 29 s on 16 vCPUs (Intel Xeon)."]}}